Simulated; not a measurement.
{"formula": "Rb3PuSb2Te6", "space_group": "C2/m", "property": "effective masses", "method": {"name": "r²SCAN+rVV10 without spin–orbit coupling or phonons, as the bare bands' conductivity masses, averaged over each edge's carriers at 300 K", "program": "The DFT code and BoltzTraP2 26.3.1"}, "notes": ["A carrier's mass is the harmonic mean over directions.", "The distance to the next band is the least at one k-point, among the states within 0.1 eV of the edge.", "The moments are held in their order, which a real crystal may have lost at 300 K. Another order, even of nearly the same energy, can halve or double a heavy mass.", "Values are capped at 50 mₑ. A heavier mass is only rough, and the interpolation's noise can make it far too light.", "In reality an actinide's 5f bands are much changed by spin–orbit coupling and by correlation, which are left out, so the figures for any edge that is made of them are only a rough guide.", "The remaining notes are on the crystal's structure and ground state.", "A partly filled 5f shell has several states in r²SCAN, and a calculation can end in one that is up to 0.1 eV per atom above the lowest, with another gap and another ranking of the magnetic orders.", "With moments on an open 5f shell, the gap in r²SCAN+rVV10 was typically one to two thirds of HSE06's in our tests, both without spin–orbit coupling, which may narrow them.", "r²SCAN+rVV10 can choose the wrong magnetic order, or give one to a crystal that really has none."], "caution": "Some of these results are doubtful; see the notes after them.", "structure": {"cell": {"a": 7.857, "b": 13.613, "c": 8.827, "beta": 107.39}, "sites": [["Rb", "2a", 0, 0, 0], ["Rb", "4g", 0, 0.3344, 0], ["Pu", "2d", 0, 0.5, 0.5], ["Sb", "4h", 0, 0.1672, 0.5], ["Te", "4i", 0.2273, 0, 0.7017], ["Te", "8j", 0.2368, 0.3305, 0.7003]], "relaxed_in": "r²SCAN+rVV10", "starting_structure": "a calculated one from the Alexandria database"}, "values": {"electron_mass_mₑ": 18, "electron_masses_by_direction_mₑ": {"along b": 8.1, "along a": 25, "normal to the ab plane": "over 50"}, "electron_density_of_states_mass_mₑ": 12, "effective_density_of_conduction_states_at_300_K_per_cm3": 1e+21, "distance_to_the_next_conduction_band_of_its_spin_eV": 0.0, "hole_mass_mₑ": 4.1, "hole_masses_by_direction_mₑ": {"along a": 1.4, "along b": 39, "normal to the ab plane": "over 50"}, "hole_density_of_states_mass_mₑ": 5.7, "effective_density_of_valence_states_at_300_K_per_cm3": 3.5e+20, "distance_to_the_next_valence_band_of_its_spin_eV": 0.0}, "ground_state": {"method": "r²SCAN+rVV10", "program": "dft", "energy_above_hull_meV_per_atom": 3, "magnetic_order": "antiferromagnetic", "kind_of_order_is_decided_in_this_method": false}, "notes_on_the_results": {"notes": ["Electrons: 8.12 mₑ along b, 24.6 along a and 260 normal to the ab plane, with a harmonic mean of 17.9. Their density-of-states mass, with all bands and valleys, is 11.7 mₑ. At the edge's own wavevector, the next band of its spin lies 0.11 eV higher. Among the states within 0.1 eV of the edge, that vertical distance falls to zero.", "Holes: 1.43 mₑ along a, 39.1 along b and 74 normal to the ab plane, with a harmonic mean of 4.08. Their density-of-states mass, with all bands and valleys, is 5.75 mₑ. At the edge's own wavevector, the next band of its spin lies 0.07 eV lower. Among the states within 0.1 eV of the edge, that vertical distance falls to zero.", "HSE06 puts a band edge in another valley, so the masses may differ from these.", "The gap of these bands, 0.92 eV, is well under HSE06's, 1.90, so their edges may be other states than the real ones, or have other shapes.", "The magnetic cell is twice as large as the crystal's primitive cell. That folds the bands, so the next band can be the same one, brought from another wavevector.", "The remaining notes are on the crystal's structure and ground state.", "The ground state's moments on plutonium are the spins alone, without the orbital moments that spin–orbit coupling brings. The real moments on plutonium, and their order, may be quite different, or they may vanish.", "The magnetic order is undecided, since the lowest states are too close to rank with confidence.", "The gap depends on the order: in r²SCAN+rVV10 and on the same k-points, another state, with a net moment of 5.0 μB per formula unit, has a gap that is 0.06 eV narrower."], "on_the_method": {"known_error": "We have no test on magnets or on bands as narrow as its electrons' and holes', whose masses depend strongly on the functional, and whose real carriers often hop as small polarons."}}, "run_times": {"this_property": ["r²SCAN+rVV10 single point with band energies, 7 runs (24 atoms, 96 k-points, spin-polarised): from 9.8 min (bands at 1 k-point) to 24 min (bands at 264 k-points) on 16 vCPUs, summing to 2.0 h.", "BoltzTraP2, band interpolation and Boltzmann transport (24 atoms, 16 bands, 470 irreducible k-points): 16 s on 4 vCPUs (AMD EPYC).", "Together these used 33 vCPU-hours."]}}